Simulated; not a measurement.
{"material": "A free film of wurtzite (P6₃mc) AlN with (0001) faces, 6 layers of cations thick, in a 2×2 cell, at its crystal's own lattice, with 1 × (F⁻ added on the polarisation's positive face and H⁺ added on its negative one) in the cell", "series": ["A free film of wurtzite (P6₃mc) AlN with (0001) faces, 6 layers of cations thick, in a 2×2 cell, at its crystal's own lattice. What changes is what cancels the polarisation's bound charge.", "A free film of wurtzite (P6₃mc) AlN with (0001) faces, 6 layers of cations thick, in a 2×2 cell, at its crystal's own lattice, with n × (F⁻ added on the polarisation's positive face and H⁺ added on its negative one) in the cell. What changes is the number n.", "A free film of a compound in the phase wurtzite (P6₃mc) with (0001) faces, 6 layers of cations thick, in a 2×2 cell, at its crystal's own lattice, with 1 × (F⁻ added on the polarisation's positive face and H⁺ added on its negative one) in the cell. What changes is the compound."], "method": "Plane-wave PAW DFT in VASP 6.6.1, with static nuclei and a 600 eV cutoff, on a neutral periodic film of Al24N24FH with 14 Å of vacuum and a dipole correction. It was cut from the crystal's r²SCAN+rVV10 structure (indexed on a cell of 3.102, 3.102 and 4.970 Å at 90.0°, 90.0° and 120.0°), with a face of 6.203 × 6.203 Å at 60.0°. Energies are on a 3×3 k-mesh. Levels are on a 2×2 one with Γ, which can miss a band's edge, and so are HSE06's energies, as differences from r²SCAN+rVV10's. One-shot HSE06 is HSE06's energy and levels on r²SCAN+rVV10's orbitals, without self-consistency. There is no vibrational energy, substrate or electrode. The learned potential PET-MAD, with an electrostatic term of ours, relaxed 745 arrangements of a face on 1 cut of the crystal, with the inside held, and then 15 whole films. It also relaxed 2 starts made from the forms that like films take at another thickness or strain, in a smaller cell or in a like compound. This film comes from such a start. With steps from PET-MAD, r²SCAN+rVV10 relaxed 7 structures, and this is the lowest. The others ended +0.34, +0.40, +0.40, +0.43, +0.66 and +0.66 eV from it. One that only DFT keeps may have little or no barrier against leaving its phase. No larger cell was searched, and no other phase unless this film or a like one fell into it. Its cations were cut only as they can be in the face's smallest cell. Every atom was free, with no symmetry. The other functionals' values are single points on that structure and on its crystal's. By our own marks, a film keeps its phase if at most a twentieth of its middle layers' bonds break, as few are new, and as vectors they lie within 0.28 Å of the crystal's on average. A bond that moves by over 1.2 Å counts as broken.", "known_errors": ["We have no measured energy for this sort of ending.", "The crystals' ionisation energies in HSE06, one-shot or self-consistent, against 9 from photoemission on oxides and GaN: 7% off on average (our mark is 10%), and 3 are too large in size; the changes between them are 71% off (mark 50%), and 24 of 27 go the right way. This missed our marks.", "A search with twice the effort, from another seed, found a lower form, by over 0.02 J/m², in 3 of 34 films with an ending or moved ions that keep their phase. The largest gain was 0.09 J/m², or 8% of their mean surface energy.", "The records give the forms so found, but a film with no such start may have missed as much.", "With hydrogen on the faces, the levels depend on which of several nearly tied arrangements is lowest. In 33 of our first 94 watered films with several forms, those within 0.1 eV of each other differed by over 0.5 eV in the vacuum's step, and by up to 1.9 eV, or 30% of an ionisation energy.", "In PBEsol, Quantum ESPRESSO's energies for each area differ from VASP's by 1.1% on average, in 82 of our bare films.", "On average over the 39 of our bare AlN films that had both, one-shot HSE06 differs from self-consistent HSE06 by 0.2% in the energy for each area, +0.12 eV (+1.9%) in the ionisation energy and +0.01 eV (+0.3%) in the gap."], "doubts": ["Some of these results are doubtful; see the notes after them."], "thickness_at_the_crystal's_density_nm": 1.49, "r²SCAN+rVV10_phase": "Of the 48 bonds that its middle has as cut, it has broken 6, and it has made 3 new. As vectors they lie 0.37 Å from the crystal's. The coordination there is 3.9. So it has left its phase, as it was cut. Of the compound's crystals that we calculated, each turned and strained to fit, the nearest to its middle is layered hexagonal (P6₃/mmc), with the atoms a root-mean-square 0.25 Å off, and the next is wurtzite (P6₃mc), at 0.32 Å. That is no close fit.", "energies": {"about": "The film's energy over that of its crystal and the gases, for the area of its two faces, so it's their mean. The cell takes up 1 HF, as free molecules at 0 K.", "excess_energy_J_per_m2": {"r²SCAN+rVV10": 1.755, "r²SCAN": 1.551, "PBEsol": 1.589, "LDA": 1.642, "one-shot HSE06": 1.509, "HSE06": 1.505, "spread_as_percent_of_the_main_value": 14}, "the_compound's_usual_phase": "wurtzite (P6₃mc)", "the_film's_energy_over_that_phase's_crystal_and_the_gases_meV_per_cation": {"r²SCAN+rVV10": 304.1, "r²SCAN": 268.9, "PBEsol": 275.5, "LDA": 284.6, "one-shot HSE06": 261.5, "HSE06": 260.8}, "energy_of_the_change_from_the_bare_film_eV": {"for": "each pair of charges", "r²SCAN+rVV10": -9.352, "r²SCAN": -9.484, "PBEsol": -8.413, "LDA": -8.607, "methods_agree_on_the_sign": "yes"}}, "r²SCAN+rVV10_stress": {"about": "The film's stress beyond its crystal's, as the mean of its two faces. It's positive where a face would shrink, and x is along the cell's first axis.", "excess_stress_N_per_m": {"xx": -2.95, "yy": -3.29, "xy": -0.3}}, "r²SCAN+rVV10_polarisation": {"the_crystal's_bound_charge_by_formal_charges": "2.84 e on each face of the cell (136 μC/cm²), positive on the top", "opposite_charge_of_the_moved_ions_e": 1}, "levels_eV": {"the_top's_vacuum_over_the_bottom's": {"r²SCAN+rVV10": -0.15, "r²SCAN": -0.16, "PBEsol": 0.04, "LDA": 0.01, "HSE06": -0.14}, "about_the_edges": "Against the vacuum beside each face. The film's own edges are its last filled and first empty levels, wherever in the film they lie.", "the_film's_own_edges": {"r²SCAN+rVV10": {"top": {"ionisation_energy": 5.18, "electron_affinity": 3.26}, "bottom": {"ionisation_energy": 5.32, "electron_affinity": 3.41}, "gap": 1.92}, "one-shot HSE06": {"top": {"ionisation_energy": 5.75, "electron_affinity": 3.11}, "bottom": {"ionisation_energy": 5.89, "electron_affinity": 3.25}, "gap": 2.64}, "HSE06": {"top": {"ionisation_energy": 5.67, "electron_affinity": 3.04}, "bottom": {"ionisation_energy": 5.81, "electron_affinity": 3.18}, "gap": 2.62}}}, "r²SCAN+rVV10_structure": {"about": "Coordinations are Hoppe's effective ones, with their weighted bond lengths. An anion's charge is Bader's, with its hydrogens'. A face's anions are those down to 1.2 Å under its outer layer of cations.", "space_group_within_0.05_A": "Cm", "its_cut_leaves_two_like_faces": false, "the_crystal": {"coordination": 4.0, "bond_A": 1.888, "bader_charge_e": 2.42, "anions": ["8 N on 4 cations at 1.89 Å, -2.42 e"]}, "layers_of_cations_from_the_top": {"coordination": [3.4, 3.9, 3.9, 3.9, 3.9, 3.6], "bond_A": [1.824, 1.869, 1.872, 1.873, 1.871, 1.849], "bader_charge_e": [2.41, 2.42, 2.42, 2.42, 2.42, 2.41]}, "spacings_between_them_A": [2.416, 2.545, 2.551, 2.549, 2.459], "their_changes_from_the_crystal's_percent": [-2.8, 2.4, 2.7, 2.6, -1.0], "each_face's_anions_and_any_foreign_ones_inside": {"top": ["1 F on 1 cation at 1.67 Å, -0.87 e", "1 N on 3 cations at 1.79 Å, -2.34 e", "3 N on 4 cations at 1.88 Å, -2.41 e"], "bottom": ["2 N on 3 cations at 1.79 Å, -2.36 e", "1 N on 4 cations at 1.87 Å, -2.42 e", "1 NH on 3 cations at 1.89 Å, -1.63 e"]}, "cell_A": [[6.203, 0.0, 0.0], [3.102, 5.372, 0.0], [0.0, 0.0, 30.0]], "fractional_positions": {"F": "0.1471 0.1763 0.7672", "Al": "0.1687 0.1654 0.7118; 0.6704 0.1589 0.6976; 0.6704 0.6701 0.6976; 0.1574 0.6710 0.6874; 0.3315 0.8410 0.6240; 0.3315 0.3269 0.6240; 0.8361 0.3316 0.6235; 0.8437 0.8278 0.6007; 0.1647 0.1672 0.5393; 0.6582 0.6631 0.5392; 0.6581 0.1778 0.5392; 0.1524 0.6733 0.5152; 0.8299 0.3345 0.4546; 0.3378 0.3233 0.4542; 0.3378 0.8378 0.4542; 0.8415 0.8287 0.4298; 0.1634 0.1676 0.3711; 0.6597 0.6616 0.3680; 0.6597 0.1773 0.3680; 0.1548 0.6719 0.3457; 0.8270 0.3358 0.2852; 0.3457 0.8309 0.2850; 0.3456 0.3221 0.2850; 0.8289 0.8349 0.2698", "N": "0.8368 0.8314 0.7061; 0.3362 0.8397 0.6897; 0.3362 0.3235 0.6897; 0.8376 0.3309 0.6885; 0.1591 0.6701 0.6224; 0.6618 0.6635 0.6068; 0.6618 0.1740 0.6068; 0.1638 0.1678 0.6036; 0.8359 0.8316 0.5378; 0.3336 0.8384 0.5207; 0.3336 0.3271 0.5207; 0.8315 0.3338 0.5202; 0.1581 0.6704 0.4523; 0.1631 0.1679 0.4357; 0.6623 0.6623 0.4355; 0.6623 0.1742 0.4355; 0.8369 0.8309 0.3669; 0.3302 0.8407 0.3513; 0.3301 0.3278 0.3513; 0.8363 0.3312 0.3509; 0.1619 0.6684 0.2814; 0.6702 0.6638 0.2707; 0.6701 0.1648 0.2707; 0.1669 0.1659 0.2669", "H": "0.1633 0.1677 0.2328"}}, "notes_on_the_results": {"doubts": ["This film has left the phase that it was cut from, so its values are those of the lowest form that was found, and its energy for each area isn't that phase's surface energy. ", "The bare film that its change counts from is only metastable, 0.69 J/m² over one that has left the phase, in r²SCAN+rVV10."]}, "run_times": ["a crystal's r²SCAN+rVV10 relaxation in VASP, with steps from PET-MAD, 4 runs (2 to 4 atoms): 84 to 162 s each on 8 vCPUs (AMD EPYC).", "a search of the faces with the learned potential PET-MAD, 5 runs (12 to 50 atoms): 197 to 740 s each on 16 vCPUs (AMD EPYC, Intel Xeon).", "a film's r²SCAN+rVV10 relaxation in VASP, with steps from PET-MAD, 20 runs (50 atoms): 571 to 5,397 s each on 16 vCPUs (AMD EPYC, Intel Xeon).", "relaxations with the learned potential PET-MAD, 3 runs (50 atoms): 38 to 106 s each on 8 vCPUs (AMD EPYC, Intel Xeon).", "a film's single points in VASP, in r²SCAN+rVV10, r²SCAN, PBEsol and the LDA, with Bader's charges by critic2 (50 atoms): 716 s on 16 vCPUs (Intel Xeon).", "a film's one-shot HSE06 single point in VASP, after one in r²SCAN+rVV10 (50 atoms): 403 s on 16 vCPUs (AMD EPYC).", "a film's HSE06 single point in VASP, after one in r²SCAN+rVV10 (50 atoms): 766 s on 32 vCPUs (Intel Xeon).", "a crystal's single points in VASP, in r²SCAN+rVV10, r²SCAN, PBEsol and the LDA, with Bader's charges by critic2, 3 runs (4 to 16 atoms): 78 to 229 s each on 8 vCPUs (AMD EPYC).", "a crystal's one-shot HSE06 single point in VASP, after one in r²SCAN+rVV10, 2 runs (4 to 16 atoms): 73 to 93 s each on 8 vCPUs (AMD EPYC).", "a crystal's HSE06 single point in VASP, after one in r²SCAN+rVV10 (16 atoms): 180 s on 32 vCPUs (AMD EPYC).", "a crystal's HSE06 single point in VASP, after one in r²SCAN+rVV10 (4 atoms): 232 s on 16 vCPUs (AMD EPYC).", "a film's r²SCAN+rVV10 relaxation in VASP, with steps from PET-MAD, 2 runs (12 atoms): 295 to 1,958 s each on 8 vCPUs (AMD EPYC).", "a film's single points in VASP, in r²SCAN+rVV10, r²SCAN, PBEsol and the LDA, with Bader's charges by critic2 (12 atoms): 979 s on 8 vCPUs (AMD EPYC).", "a film's r²SCAN+rVV10 single point in VASP, as a triplet (12 atoms): 852 s on 8 vCPUs (AMD EPYC).", "a crystal's r²SCAN+rVV10 relaxation in VASP, with steps from PET-MAD (8 atoms): 309 s on 16 vCPUs (AMD EPYC).", "a molecule's r²SCAN+rVV10 relaxation in VASP, and its single points in the other functionals (2 atoms): 496 s on 16 vCPUs (AMD EPYC)."]}